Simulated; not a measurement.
{"formula": "Mg2ZnP2", "space_group": "P3m1", "property": "second-order optical susceptibility", "method": {"name": "r²SCAN perturbation theory to third order, for the electrons at low frequency with the ions held", "program": "The DFT code, with our own scripts for the figures over directions", "known_error": "In our tests on CdTe, ZnGeP₂, GaAs and ZnO, whose gaps in r²SCAN are under 1.5 eV, the largest entries were 1.2, 1.2, 1.35 and 3.2 times those measured with infrared light (ZnO's by Zu et al., arXiv:2304.14532), and a smaller entry was far rougher."}, "notes": ["The response has local fields but no excitons, and keeps r²SCAN's own gap, which is about 1.6 eV on its k-mesh, though a mesh can miss the band edges.", "d is half of χ⁽²⁾, in Voigt's notation with x along a and z along c. Symmetry, and Kleinman's at low frequency, gives the entries that aren't listed, and all change sign in the inverted crystal.", "A powder's d is Kurtz and Perry's root mean square over orientations, which ignores phase matching. The largest d is a size, without its sign.", "The remaining notes are on the crystal's structure and ground state.", "The gap in r²SCAN is typically 20 to 30% too narrow, by our tests."], "values": {"powder_d_pm_per_V": 12.8, "largest_d_with_pump_and_harmonic_polarised_alike_pm_per_V": 24.5, "light_polarised_for_that_d": "along c", "d_pm_per_V": {"d33": 24.5, "d22": 8.73, "d31": 2.25}, "refractive_indices_for_light_polarised": {"across c": 3.024, "along c": 3.097}, "miller_ratio_pm_per_V": 0.022}, "structure": {"cell": {"a": 4.015, "c": 6.551}, "sites": [["Mg", "1a", 0, 0, 0], ["Mg", "1b", "1/3", "2/3", 0.3596], ["Zn", "1c", "2/3", "1/3", 0.7272], ["P", "1a", 0, 0, 0.6099], ["P", "1c", "2/3", "1/3", 0.1335]], "relaxed_in": "r²SCAN", "starting_structure": "a calculated one from the Materials Project"}, "ground_state": {"method": "r²SCAN", "program": "dft", "energy_above_hull_meV_per_atom": 15, "magnetic_order": "none"}, "notes_on_the_results": {"notes": ["Miller's ratio is the powder's d over the cube of the mean linear susceptibility. The run bounds its own numerical error at 0.02 pm/V in an entry of d."]}, "run_times": {"this_property": ["r²SCAN DFPT Raman tensors and χ⁽²⁾ with their ground state (5 atoms, 144 k-points, 1,352-point k-mesh for the density and further k-points of its own for the field's response): 1.7 min on 16 vCPUs (AMD EPYC)."]}}